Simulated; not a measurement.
{"formula": "ThRuHg", "space_group": "Cmcm", "property": "optical response and colour of a metal", "method": {"name": "r²SCAN", "program": "dft", "known_error": "In our tests on 21 metals, its reflectance near 633 nm missed the measured one by 4 percentage points in the median, but by 19 to 28 in copper, TiN and AuAl₂, and in an earlier test by 38 in VN."}, "notes": ["The spectrum is that of independent particles, without local fields or spin–orbit coupling. The free electrons' damping isn't calculated, but taken as 0.1 eV. The transitions between bands are smeared by 0.1 eV, and their lifetimes, which would smooth peaks and dips, are left out.", "A reflectance is a flat surface's at normal incidence, and the colour is that of its mirror reflection in daylight. They and ε are means over polarisations. The film is free-standing and has that mean ε, and the sunlight is AM1.5G. The sphere is far smaller than the wavelength, and a value for a range is a mean over photon energy. The dip is the lowest clear local minimum from 390 to 750 nm, and its place is only rough.", "The lowest plasmon is taken as the first energy at which ε₁ rises through zero with an ε₂ under 2, or under 5 if that zero is sharp. The strongest peak of energy loss can lie far higher. Over 8 eV ε₁ often grazes zero, so the plasmon can be many eV wide, and another zero could have counted. Its energy hasn't been tested against measurement."], "values": {"unscreened_plasma_energy_of_free_electrons_eV": 3.53, "least_unscreened_plasma_energy_over_polarisations_eV": 2.49, "polarisation_of_plasmon_and_onset": "along a", "lowest_plasmon_eV": 12.63, "interband_onset_eV": null, "reflectance_percent": {"450 nm": 57, "550 nm": 52, "633 nm": 55, "650 nm": 55}, "permittivity_at_633_nm": {"ε1": -0.7, "ε2": 20}, "dip_in_reflectance": {"wavelength_nm": 560, "reflectance_percent": 52}, "interband_ε2": {"0.5 eV": 80, "0.75 eV": 62, "1 eV": 55, "1.25 eV": 45, "1.5 eV": 31, "2 eV": 19, "3 eV": 18, "5 eV": 10}, "plasmonic_quality_−ε1/ε2_at_633_nm": 0.04, "colour_CIELAB": {"L*": 78, "a*": 2, "b*": -3, "C*": 3}, "sunlight_absorbed_by_an_opaque_piece_percent": 39, "daylight_through_a_10_nm_film_percent": 22, "width_of_hyperbolic_range_eV": 0.0, "absorption_of_a_small_sphere_in_water_um2_per_um3": {"400 to 700 nm": 12, "700 to 1350 nm": 4.0}, "mean_interband_ε2_from_800_to_2500_nm": 53}, "structure": {"cell": {"a": 3.825, "b": 18.115, "c": 3.912}, "sites": [["Th", "4c", 0, 0.0906, 0.25], ["Ru", "4c", 0, 0.4405, 0.25], ["Hg", "4c", 0, 0.2872, 0.25]], "relaxed_in": "r²SCAN", "starting_structure": "a calculated one from the Alexandria database"}, "ground_state": {"method": "r²SCAN", "program": "dft", "energy_above_hull_meV_per_atom": 0, "magnetic_order": "none"}, "notes_on_the_results": {"notes": ["The free electrons' plasma energy is 3.53 eV (4.1 along a, 2.5 along b and 3.7 along c). The plasmon is given for light polarised along a, where the crystal conducts best. With the transitions between bands, the lowest plasmon lies at 12.63 eV, where that polarisation's ε₁ rises through zero and ε₂, with the free electrons' part, is 0.87.", "For light polarised along a, the ε₂ of the transitions between bands is already over 1 at 0.3 eV, the lowest energy that is looked at, so no onset is given. A clear window, in which it stays under 1 just above the plasmon, is looked for only where the plasmon lies under 5 eV.", "At 633 nm, by axis, ε is −7.1 + 22i along a, 8.4 + 15i along b and −3.4 + 22i along c. Depending on the polarisation, it reflects 62% along a, 43% along b and 58% along c, a contrast of 19 points.", "The absorption of a small sphere of it in water has no strong, clear peak between 0.5 and 5 eV, but rises to 52 μm² per μm³ by 5 eV. The sphere's plasmon needs ε₁ near −3.5 and a small ε₂.", "From 0.31 eV to 3.17 eV, ε₁ is negative for one polarisation and positive for another. But to count as hyperbolic it has to be larger in size than ε₂ in both, and no such range is 0.05 eV wide. Within that stretch it comes nearest at 1.79 eV, where ε is −9.2 + 26i along a, 5.9 + 16i along b and −8.4 + 23i along c."]}, "run_times": {"this_property": ["r²SCAN single point with independent-particle optics (6 atoms, 432 k-points, 123 bands, k·p interpolation between the k-points): 2.8 min on 4 vCPUs (Intel Xeon)."]}}